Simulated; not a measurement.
{"formula": "CdZnSe2", "space_group": "I-42d", "property": "band gap", "method": {"name": "HSE06, without phonons or spin–orbit coupling, but for the values that name the coupling", "program": "dft", "known_error": "In our tests on 150 semiconductors to which it gave 1 to 4 eV, HSE06 missed the measured gap by 0.3 eV on average, and was up to about 1 eV too narrow in ionic ones."}, "notes": ["The change that spin–orbit coupling makes to the gap is from HSE06 made self-consistent with it.", "In our tests on 16 gaps under 4 eV, HSE06 with the coupling was 0.2 eV narrower than measured on average, and it can be 1 eV narrower in an ionic crystal."], "values": {"band_gap_eV": 1.9, "gap_type": "direct", "valence_top_at": "Γ", "conduction_bottom_at": "Γ", "least_direct_gap_eV": 1.9, "band_gap_with_spin_orbit_eV": 1.77, "least_direct_gap_with_spin_orbit_eV": 1.77}, "measured": ["Measured on ZnCdSe2 (alloy, F-43m): band gap 2.1 eV (experimental value quoted from Adachi's 2009 compilation)."], "structure": {"cell": {"a": 5.895, "c": 11.604}, "sites": [["Cd", "4a", 0, 0, 0], ["Zn", "4b", 0, 0, 0.5], ["Se", "8d", 0.278, 0.25, 0.125]], "relaxed_in": "r²SCAN+rVV10", "starting_structure": "a calculated one from the Alexandria database"}, "ground_state": {"method": "r²SCAN+rVV10", "program": "dft", "energy_above_hull_meV_per_atom": 4, "band_gap_eV": 1.36, "magnetic_order": "none"}, "run_times": {"this_property": ["HSE06 single point (8 atoms, 75 k-points): 16 s on 16 vCPUs (AMD EPYC).", "r²SCAN+SOC single point with band energies (8 atoms, 32 k-points, with a search for the band edges over many further k-points): 17 s on 16 vCPUs (Intel Xeon).", "HSE06+SOC single point (8 atoms, 75 k-points): 1.8 min on 16 vCPUs (AMD EPYC).", "r²SCAN single point, 2 runs (8 atoms): 6 s (75 k-points) and 8 s (200 k-points) on 4 vCPUs (AMD EPYC).", "r²SCAN single point with band energies, 2 runs (8 atoms, 75 k-points): 6 s (bands at 3 k-points) and 10 s (bands at 49 k-points) on 4 vCPUs (AMD EPYC).", "Together these used 39 vCPU-minutes."]}}